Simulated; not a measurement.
{"formula": "ZrTiCoIr", "space_group": "F-43m", "property": "magnetic moments under pressure", "method": {"name": "r²SCAN, from cells of slightly less and more volume with the shape and atoms relaxed, at 0 K", "program": "dft", "known_error": "In our tests of r²SCAN on three strongly magnetic metals, the net moment's fall with pressure was within 12% of the measured one in two of them, but three times too small in YFe₂, and in 29 crystals whose d ln m/d ln V was 1 or more, another meta-GGA found no magnetic order in half, and typically differed by a factor of two in the rest."}, "notes": ["The values leave out spin–orbit coupling.", "The remaining notes are on the crystal's structure and ground state.", "r²SCAN puts the magnetic metals Cr, Fe and Co too low in energy beside many of their compounds, so one that has been made can seem unstable, most of all where that element is among its competing phases.", "r²SCAN can give a metal moments that are too large, or that the real one lacks, and can choose the wrong order."], "structure": {"cell": {"a": 6.329}, "sites": [["Zr", "4a", 0, 0, 0], ["Ti", "4b", 0.5, 0.5, 0.5], ["Co", "4c", 0.25, 0.25, 0.25], ["Ir", "4d", 0.75, 0.75, 0.75]], "relaxed_in": "r²SCAN", "starting_structure": "a calculated one from the Alexandria database"}, "values": {"log_moment_slope_with_log_volume": 0.94, "hydrostatic_bulk_modulus_GPa": 181}, "ground_state": {"method": "r²SCAN", "program": "dft", "energy_above_hull_meV_per_atom": 48, "magnetic_order": "ferromagnetic"}, "notes_on_the_results": {"notes": ["With 2% less and more volume (steps of 0.02 in ln V), and the shape and atoms relaxed, in the same magnetic order, the pressure changes by +3.77 and −3.47 GPa, which is a bulk modulus of 181 GPa.", "The integral of the spin density's size, which is 0.55 μB per atom, changes by −1.88% when squeezed and by +1.87% when stretched, so d ln m/d ln V is 0.94. The net moment changes by −0.014 and +0.012 μB per formula unit."]}, "run_times": {"this_property": ["r²SCAN relaxation in a fixed cell, 3 runs (4 atoms, 15×15×15 k-mesh, spin-polarised, 1 step): 11 to 15 s each on 16 vCPUs (Intel Xeon), summing to 40 s."]}}